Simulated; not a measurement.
{"formula": "LiFe(SeO3)2", "space_group": "I-42d", "property": "infrared spectrum", "method": {"name": "r²SCAN+U (U = 2.5 eV on Fe), from the harmonic vibrations at Γ and the Born charges, with those charges from Berry phases, and with the electronic permittivity in HSE06", "program": "dft", "known_error": "In our tests of r²SCAN on 200 measured infrared and Raman lines of 41 crystals, half of the frequencies were within 1.6% and nine in ten within 7%, soft ones worst, but no intensity was compared with a measurement; none of those tests was on a magnet."}, "notes": ["In our tests HSE06's electronic permittivity was 5% below the measured one in MnO, and 7 to 25% below PBEsol+U's in four oxides.", "By symmetry, the optical modes are 14A1 + 14B1, seen in Raman spectra alone; 15B2 + 29E, seen in both Raman and infrared spectra; and 16A2, seen in neither.", "Only a few kinds of bond are examined in naming a mode's motion, so it may also stretch others.", "The lines are at their harmonic, transverse frequencies. Stability away from Γ wasn't calculated. Intensities are areas, averaged over directions and for a mole of the formula as it's written. A relative one has the largest as 100, and is null where symmetry forbids the line. Brackets give the direction of the field that is absorbed. Only the main shares of the kinetic energy are given.", "The remaining notes are on the crystal's structure and ground state.", "In our tests on oxides, the gap in r²SCAN with a U missed measured ones by 0.5 eV on average, and was about as often too wide as too narrow.", "r²SCAN+U can choose the wrong magnetic order, or give one to a crystal that really has none."], "caution": "Some of these results are doubtful; see the notes after them.", "structure": {"cell": {"a": 10.696, "c": 9.999}, "sites": [["Li", "8d", 0.0648, 0.25, 0.125], ["Fe", "8d", 0.7886, 0.25, 0.125], ["Se", "16e", 0.0541, 0.7253, 0.8403], ["O", "16e", 0.0701, 0.7094, 0.2543], ["O", "16e", 0.0814, 0.2084, 0.7901], ["O", "16e", 0.1592, 0.6828, 0.4949]], "relaxed_in": "r²SCAN+U (U = 2.5 eV on Fe)", "starting_structure": "a calculated one from the Materials Project"}, "values": {"infrared_active_lines": 44, "strongest_line_cm-1": 710, "its_intensity_km_per_mol": 1678, "total_intensity_km_per_mol": 7518, "highest_polar_longitudinal_frequency_cm-1": 851, "lines": [{"frequency_cm-1": 43, "symmetry": "B2 (∥ c)", "relative_intensity": 0, "raman_active": true, "kinetic_energy": "Se 59%, O 39%", "motion": "shifts SeO₃ groups"}, {"frequency_cm-1": 56, "symmetry": "A2", "relative_intensity": null, "raman_active": false, "kinetic_energy": "O 44%, Se 27%, Li 17%"}, {"frequency_cm-1": 83, "symmetry": "A1", "relative_intensity": null, "raman_active": true, "kinetic_energy": "Se 62%, O 33%", "motion": "shifts SeO₃ groups"}, {"frequency_cm-1": 84, "symmetry": "A2", "relative_intensity": null, "raman_active": false, "kinetic_energy": "O 44%, Se 35%"}, {"frequency_cm-1": 89, "symmetry": "B2 (∥ c)", "relative_intensity": 0, "raman_active": true, "kinetic_energy": "Se 50%, O 26%, Fe 19%", "motion": "shifts SeO₃ groups"}, {"frequency_cm-1": 90, "symmetry": "E (⊥ c)", "relative_intensity": 0, "raman_active": true, "kinetic_energy": "Se 60%, O 35%", "motion": "shifts SeO₃ groups"}, {"frequency_cm-1": 98, "symmetry": "B1", "relative_intensity": null, "raman_active": true, "kinetic_energy": "Se 49%, O 40%", "motion": "shifts SeO₃ groups"}, {"frequency_cm-1": 113, "symmetry": "E (⊥ c)", "relative_intensity": 0, "raman_active": true, "kinetic_energy": "Se 48%, O 33%"}, {"frequency_cm-1": 121, "symmetry": "E (⊥ c)", "relative_intensity": 0, "raman_active": true, "kinetic_energy": "O 43%, Se 39%", "motion": "shifts SeO₃ groups"}, {"frequency_cm-1": 122, "symmetry": "A2", "relative_intensity": null, "raman_active": false, "kinetic_energy": "Se 61%, O 17%"}, {"frequency_cm-1": 129, "symmetry": "B1", "relative_intensity": null, "raman_active": true, "kinetic_energy": "Se 69%, O 23%", "motion": "shifts SeO₃ groups"}, {"frequency_cm-1": 129, "symmetry": "A1", "relative_intensity": null, "raman_active": true, "kinetic_energy": "Se 65%, O 22%", "motion": "shifts SeO₃ groups"}, {"frequency_cm-1": 135, "symmetry": "E (⊥ c)", "relative_intensity": 3, "raman_active": true, "kinetic_energy": "Se 61%, O 33%", "motion": "shifts SeO₃ groups"}, {"frequency_cm-1": 139, "symmetry": "E (⊥ c)", "relative_intensity": 0, "raman_active": true, "kinetic_energy": "Se 40%, O 40%"}, {"frequency_cm-1": 141, "symmetry": "E (⊥ c)", "relative_intensity": 0, "raman_active": true, "kinetic_energy": "Se 64%, O 28%", "motion": "shifts SeO₃ groups"}, {"frequency_cm-1": 143, "symmetry": "B1", "relative_intensity": null, "raman_active": true, "kinetic_energy": "Se 56%, O 34%"}, {"frequency_cm-1": 148, "symmetry": "A2", "relative_intensity": null, "raman_active": false, "kinetic_energy": "Se 52%, O 29%, Fe 15%", "motion": "shifts SeO₃ groups"}, {"frequency_cm-1": 152, "symmetry": "A1", "relative_intensity": null, "raman_active": true, "kinetic_energy": "Se 55%, O 37%"}, {"frequency_cm-1": 164, "symmetry": "A2", "relative_intensity": null, "raman_active": false, "kinetic_energy": "O 67%, Fe 18%"}, {"frequency_cm-1": 177, "symmetry": "E (⊥ c)", "relative_intensity": 0, "raman_active": true, "kinetic_energy": "O 63%, Se 18%, Fe 16%", "motion": "turns SeO₃ groups"}, {"frequency_cm-1": 187, "symmetry": "B2 (∥ c)", "relative_intensity": 0, "raman_active": true, "kinetic_energy": "O 42%, Fe 26%, Li 17%"}, {"frequency_cm-1": 190, "symmetry": "A1", "relative_intensity": null, "raman_active": true, "kinetic_energy": "Fe 37%, Se 32%, O 31%"}, {"frequency_cm-1": 191, "symmetry": "E (⊥ c)", "relative_intensity": 0, "raman_active": true, "kinetic_energy": "O 56%, Fe 25%, Se 17%"}, {"frequency_cm-1": 194, "symmetry": "B1", "relative_intensity": null, "raman_active": true, "kinetic_energy": "O 56%, Fe 30%"}, {"frequency_cm-1": 200, "symmetry": "A2", "relative_intensity": null, "raman_active": false, "kinetic_energy": "O 40%, Fe 26%, Se 19%"}, {"frequency_cm-1": 210, "symmetry": "B2 (∥ c)", "relative_intensity": 0, "raman_active": true, "kinetic_energy": "O 73%", "motion": "turns SeO₃ groups"}, {"frequency_cm-1": 218, "symmetry": "B2 (∥ c)", "relative_intensity": 12, "raman_active": true, "kinetic_energy": "O 74%", "motion": "turns SeO₃ groups"}, {"frequency_cm-1": 221, "symmetry": "B1", "relative_intensity": null, "raman_active": true, "kinetic_energy": "O 68%, Se 27%"}, {"frequency_cm-1": 221, "symmetry": "A1", "relative_intensity": null, "raman_active": true, "kinetic_energy": "O 86%", "motion": "turns SeO₃ groups"}, {"frequency_cm-1": 228, "symmetry": "E (⊥ c)", "relative_intensity": 0, "raman_active": true, "kinetic_energy": "O 36%, Fe 29%, Li 22%"}, {"frequency_cm-1": 230, "symmetry": "A2", "relative_intensity": null, "raman_active": false, "kinetic_energy": "O 47%, Fe 37%, Se 15%"}, {"frequency_cm-1": 236, "symmetry": "E (⊥ c)", "relative_intensity": 5, "raman_active": true, "kinetic_energy": "O 64%, Fe 27%", "motion": "turns SeO₃ groups"}, {"frequency_cm-1": 244, "symmetry": "B2 (∥ c)", "relative_intensity": 3, "raman_active": true, "kinetic_energy": "Li 44%, Fe 33%"}, {"frequency_cm-1": 251, "symmetry": "B1", "relative_intensity": null, "raman_active": true, "kinetic_energy": "O 68%, Fe 23%"}, {"frequency_cm-1": 260, "symmetry": "E (⊥ c)", "relative_intensity": 0, "raman_active": true, "kinetic_energy": "O 77%", "motion": "turns SeO₃ groups"}, {"frequency_cm-1": 266, "symmetry": "E (⊥ c)", "relative_intensity": 5, "raman_active": true, "kinetic_energy": "O 42%, Fe 42%"}, {"frequency_cm-1": 269, "symmetry": "A2", "relative_intensity": null, "raman_active": false, "kinetic_energy": "O 66%, Fe 28%"}, {"frequency_cm-1": 269, "symmetry": "B2 (∥ c)", "relative_intensity": 5, "raman_active": true, "kinetic_energy": "Fe 37%, O 34%, Se 17%"}, {"frequency_cm-1": 286, "symmetry": "E (⊥ c)", "relative_intensity": 18, "raman_active": true, "kinetic_energy": "O 69%, Fe 20%"}, {"frequency_cm-1": 290, "symmetry": "A1", "relative_intensity": null, "raman_active": true, "kinetic_energy": "O 87%", "motion": "turns SeO₃ groups"}, {"frequency_cm-1": 299, "symmetry": "B2 (∥ c)", "relative_intensity": 25, "raman_active": true, "kinetic_energy": "O 67%, Fe 25%"}, {"frequency_cm-1": 302, "symmetry": "E (⊥ c)", "relative_intensity": 21, "raman_active": true, "kinetic_energy": "O 66%, Fe 24%"}, {"frequency_cm-1": 306, "symmetry": "A1", "relative_intensity": null, "raman_active": true, "kinetic_energy": "O 85%", "motion": "turns SeO₃ groups"}, {"frequency_cm-1": 313, "symmetry": "B1", "relative_intensity": null, "raman_active": true, "kinetic_energy": "O 77%"}, {"frequency_cm-1": 313, "symmetry": "E (⊥ c)", "relative_intensity": 9, "raman_active": true, "kinetic_energy": "O 56%, Li 30%"}, {"frequency_cm-1": 332, "symmetry": "A2", "relative_intensity": null, "raman_active": false, "kinetic_energy": "O 45%, Li 41%"}, {"frequency_cm-1": 397, "symmetry": "A2", "relative_intensity": null, "raman_active": false, "kinetic_energy": "O 48%, Li 30%, Fe 16%", "motion": "stretches Fe–O"}, {"frequency_cm-1": 402, "symmetry": "B2 (∥ c)", "relative_intensity": 4, "raman_active": true, "kinetic_energy": "O 67%, Li 15%", "motion": "bends SeO₃ groups"}, {"frequency_cm-1": 403, "symmetry": "A1", "relative_intensity": null, "raman_active": true, "kinetic_energy": "O 63%, Li 28%", "motion": "bends SeO₃ groups"}, {"frequency_cm-1": 403, "symmetry": "E (⊥ c)", "relative_intensity": 1, "raman_active": true, "kinetic_energy": "O 82%", "motion": "bends SeO₃ groups"}, {"frequency_cm-1": 413, "symmetry": "E (⊥ c)", "relative_intensity": 10, "raman_active": true, "kinetic_energy": "O 42%, Li 42%"}, {"frequency_cm-1": 436, "symmetry": "B1", "relative_intensity": null, "raman_active": true, "kinetic_energy": "O 90%", "motion": "bends SeO₃ groups"}, {"frequency_cm-1": 441, "symmetry": "E (⊥ c)", "relative_intensity": 0, "raman_active": true, "kinetic_energy": "O 93%", "motion": "bends SeO₃ groups"}, {"frequency_cm-1": 442, "symmetry": "B2 (∥ c)", "relative_intensity": 4, "raman_active": true, "kinetic_energy": "O 59%, Li 33%"}, {"frequency_cm-1": 449, "symmetry": "B1", "relative_intensity": null, "raman_active": true, "kinetic_energy": "O 61%, Li 25%", "motion": "bends SeO₃ groups"}, {"frequency_cm-1": 451, "symmetry": "E (⊥ c)", "relative_intensity": 12, "raman_active": true, "kinetic_energy": "O 64%, Li 23%", "motion": "bends SeO₃ groups"}, {"frequency_cm-1": 451, "symmetry": "A2", "relative_intensity": null, "raman_active": false, "kinetic_energy": "O 82%", "motion": "bends SeO₃ groups"}, {"frequency_cm-1": 452, "symmetry": "A1", "relative_intensity": null, "raman_active": true, "kinetic_energy": "O 75%", "motion": "bends SeO₃ groups"}, {"frequency_cm-1": 453, "symmetry": "B2 (∥ c)", "relative_intensity": 8, "raman_active": true, "kinetic_energy": "O 48%, Li 41%"}, {"frequency_cm-1": 464, "symmetry": "E (⊥ c)", "relative_intensity": 0, "raman_active": true, "kinetic_energy": "O 49%, Li 41%"}, {"frequency_cm-1": 465, "symmetry": "A2", "relative_intensity": null, "raman_active": false, "kinetic_energy": "Li 45%, O 43%"}, {"frequency_cm-1": 467, "symmetry": "A1", "relative_intensity": null, "raman_active": true, "kinetic_energy": "O 47%, Li 45%"}, {"frequency_cm-1": 472, "symmetry": "E (⊥ c)", "relative_intensity": 56, "raman_active": true, "kinetic_energy": "O 56%, Li 34%"}, {"frequency_cm-1": 482, "symmetry": "B1", "relative_intensity": null, "raman_active": true, "kinetic_energy": "O 65%, Li 27%"}, {"frequency_cm-1": 482, "symmetry": "B2 (∥ c)", "relative_intensity": 0, "raman_active": true, "kinetic_energy": "O 69%, Se 19%", "motion": "bends SeO₃ groups"}, {"frequency_cm-1": 503, "symmetry": "E (⊥ c)", "relative_intensity": 4, "raman_active": true, "kinetic_energy": "O 70%, Se 16%", "motion": "bends SeO₃ groups"}, {"frequency_cm-1": 504, "symmetry": "B1", "relative_intensity": null, "raman_active": true, "kinetic_energy": "O 60%, Li 32%", "motion": "bends SeO₃ groups"}, {"frequency_cm-1": 506, "symmetry": "A1", "relative_intensity": null, "raman_active": true, "kinetic_energy": "O 76%", "motion": "bends SeO₃ groups"}, {"frequency_cm-1": 507, "symmetry": "A2", "relative_intensity": null, "raman_active": false, "kinetic_energy": "O 75%, Se 15%", "motion": "bends SeO₃ groups"}, {"frequency_cm-1": 518, "symmetry": "E (⊥ c)", "relative_intensity": 0, "raman_active": true, "kinetic_energy": "O 59%, Li 24%", "motion": "bends SeO₃ groups"}, {"frequency_cm-1": 669, "symmetry": "E (⊥ c)", "relative_intensity": 0, "raman_active": true, "kinetic_energy": "O 83%, Se 17%", "motion": "stretches Se–O antisymmetrically"}, {"frequency_cm-1": 674, "symmetry": "B2 (∥ c)", "relative_intensity": 86, "raman_active": true, "kinetic_energy": "O 85%", "motion": "stretches Se–O antisymmetrically"}, {"frequency_cm-1": 680, "symmetry": "A1", "relative_intensity": null, "raman_active": true, "kinetic_energy": "O 84%, Se 15%", "motion": "stretches Se–O antisymmetrically"}, {"frequency_cm-1": 683, "symmetry": "A2", "relative_intensity": null, "raman_active": false, "kinetic_energy": "O 79%, Se 19%", "motion": "stretches Se–O antisymmetrically"}, {"frequency_cm-1": 692, "symmetry": "E (⊥ c)", "relative_intensity": 31, "raman_active": true, "kinetic_energy": "O 83%, Se 16%", "motion": "stretches Se–O antisymmetrically"}, {"frequency_cm-1": 698, "symmetry": "B2 (∥ c)", "relative_intensity": 11, "raman_active": true, "kinetic_energy": "O 83%, Se 16%", "motion": "stretches Se–O antisymmetrically"}, {"frequency_cm-1": 701, "symmetry": "A2", "relative_intensity": null, "raman_active": false, "kinetic_energy": "O 82%, Se 17%", "motion": "stretches Se–O antisymmetrically"}, {"frequency_cm-1": 702, "symmetry": "B1", "relative_intensity": null, "raman_active": true, "kinetic_energy": "O 81%, Se 18%", "motion": "stretches Se–O antisymmetrically"}, {"frequency_cm-1": 710, "symmetry": "E (⊥ c)", "relative_intensity": 100, "raman_active": true, "kinetic_energy": "O 83%, Se 16%", "motion": "stretches Se–O antisymmetrically"}, {"frequency_cm-1": 715, "symmetry": "A1", "relative_intensity": null, "raman_active": true, "kinetic_energy": "O 83%, Se 16%", "motion": "stretches Se–O antisymmetrically"}, {"frequency_cm-1": 793, "symmetry": "E (⊥ c)", "relative_intensity": 0, "raman_active": true, "kinetic_energy": "O 86%", "motion": "stretches Se–O"}, {"frequency_cm-1": 807, "symmetry": "B1", "relative_intensity": null, "raman_active": true, "kinetic_energy": "O 90%", "motion": "stretches Se–O"}, {"frequency_cm-1": 815, "symmetry": "B2 (∥ c)", "relative_intensity": 0, "raman_active": true, "kinetic_energy": "O 91%", "motion": "stretches Se–O symmetrically"}, {"frequency_cm-1": 827, "symmetry": "E (⊥ c)", "relative_intensity": 7, "raman_active": true, "kinetic_energy": "O 91%", "motion": "stretches Se–O symmetrically"}, {"frequency_cm-1": 831, "symmetry": "A2", "relative_intensity": null, "raman_active": false, "kinetic_energy": "O 91%", "motion": "stretches Se–O symmetrically"}, {"frequency_cm-1": 842, "symmetry": "E (⊥ c)", "relative_intensity": 1, "raman_active": true, "kinetic_energy": "O 89%", "motion": "stretches Se–O"}, {"frequency_cm-1": 842, "symmetry": "A1", "relative_intensity": null, "raman_active": true, "kinetic_energy": "O 92%", "motion": "stretches Se–O symmetrically"}, {"frequency_cm-1": 849, "symmetry": "B1", "relative_intensity": null, "raman_active": true, "kinetic_energy": "O 86%", "motion": "stretches Se–O"}]}, "ground_state": {"method": "r²SCAN+U", "program": "dft", "energy_above_hull_meV_per_atom": 0, "magnetic_order": "antiferromagnetic"}, "notes_on_the_results": {"notes": ["The second strongest line, at 674 cm⁻¹, is 86% as strong as the strongest, so a small error could make them change places.", "The Born charges, as means over directions and each element's atoms, are 1.06 for Li, 4.17 for Fe, 2.93 for Se and −1.85 for O. A line's dipole needn't follow from the mean Born charges, since their principal values run from 1.35 to 4.07 for Se and from −3.78 to −0.78 for O."]}, "run_times": {"this_property": ["r²SCAN+U finite-difference Γ-point phonons with their ground state (40 atoms, 3×3×3 k-mesh, spin-polarised): 27 min on 16 vCPUs (Intel Xeon).", "r²SCAN+U single point with Berry-phase polarisation, 31 runs (40 atoms, 4×4×4 k-mesh, spin-polarised): 40 s to 3.6 min each on 16 vCPUs (Intel Xeon), summing to 67 min.", "HSE06 single point (40 atoms, 2×2×2 k-mesh, spin-polarised): 2.6 min on 16 vCPUs (Intel Xeon).", "HSE06 DFPT permittivity and Born charges with their ground state (40 atoms, 2×2×2 k-mesh, further k-points of its own for the field's response, spin-polarised): 11 min on 32 vCPUs (Intel Xeon).", "Together these used 32 vCPU-hours."]}}